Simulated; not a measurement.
{"formula": "Zn2P3Cl", "space_group": "C2/c", "property": "electric field gradients and quadrupole couplings", "method": {"name": "r²SCAN", "program": "dft", "known_error": "In our tests on 74 crystals, 83 quadrupole couplings of various elements lay typically 10% from the measured ones, and within 25% four times in five, though small ones can be far off."}, "notes": ["The gradients are for atoms at rest. Vzz is the tensor's principal value of largest size. A coupling is the size of eQVzz/h, for the isotope's tabulated quadrupole moment Q (Stone, IAEA, INDC(NDS)-0833, 2021). A site's number counts its element's sites in the structure's order.", "The remaining notes are on the crystal's structure and ground state.", "The gap in r²SCAN is typically 20 to 30% too narrow, by our tests."], "caution": "Some of these results are doubtful; see the notes after them.", "values": {"sites": {"Zn": {"Vzz_1e21_V_per_m2": 6.74, "asymmetry": 0.91, "isotope": "67Zn", "quadrupole_coupling_size_MHz": 19.9, "highest_NQR_line_MHz": 5.34}, "P1": {"Vzz_1e21_V_per_m2": -8.81, "asymmetry": 0.79}, "P2": {"Vzz_1e21_V_per_m2": -8.8, "asymmetry": 0.69}, "Cl": {"Vzz_1e21_V_per_m2": -8.46, "asymmetry": 0.21, "Vzz_axis": "along c", "isotope": "35Cl", "quadrupole_coupling_size_MHz": 16.7, "highest_NQR_line_MHz": 8.42}}}, "structure": {"cell": {"a": 7.458, "b": 8.679, "c": 7.268, "beta": 99.66}, "sites": [["Zn", "8f", 0.2352, 0.1457, 0.273], ["P", "4e", 0, 0.787, 0.25], ["P", "8f", 0.126, 0.0464, 0.9636], ["Cl", "4e", 0, 0.3424, 0.25]], "relaxed_in": "r²SCAN", "starting_structure": "a calculated one from the Alexandria database"}, "ground_state": {"method": "r²SCAN", "program": "dft", "energy_above_hull_meV_per_atom": 44, "magnetic_order": "none"}, "notes_on_the_results": {"notes": ["By Löwdin's projections, Cl's p orbital along the axis of Vzz holds 1.96 electrons, and the two across it 1.87 each on average. These counts move charge from anions to cations, so they compare only between sites with like neighbours, and to about 0.03 electron. In our tests an imbalance of under 0.2 electron followed the gradient poorly.", "Where the asymmetry is near 1, Vzz's sign and axis say little."]}, "run_times": {"this_property": ["r²SCAN single point with electric field gradients (12 atoms, 180 k-points): 25 s on 4 vCPUs (Intel Xeon).", "r²SCAN single point (12 atoms, 180 k-points): 24 s on 4 vCPUs (Intel Xeon).", "Together these used 3.3 vCPU-minutes."]}}